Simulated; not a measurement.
{"formula": "Y6Ge3Se2S", "space_group": "C2/m", "property": "optical response and colour of a metal", "method": {"name": "r²SCAN", "program": "dft", "known_error": "In our tests on 21 metals, its reflectance near 633 nm missed the measured one by 4 percentage points in the median, but by 19 to 28 in copper, TiN and AuAl₂, and in an earlier test by 38 in VN."}, "notes": ["The spectrum is that of independent particles, without local fields or spin–orbit coupling. The free electrons' damping isn't calculated, but taken as 0.1 eV. The transitions between bands are smeared by 0.1 eV, and their lifetimes, which would smooth peaks and dips, are left out.", "A reflectance is a flat surface's at normal incidence, and the colour is that of its mirror reflection in daylight. They and ε are means over polarisations. The film is free-standing and has that mean ε, and the sunlight is AM1.5G. The sphere is far smaller than the wavelength, and a value for a range is a mean over photon energy.", "The lowest plasmon is taken as the first energy at which ε₁ rises through zero with an ε₂ under 2, or under 5 if that zero is sharp. The strongest peak of energy loss can lie far higher. Over 8 eV ε₁ often grazes zero, so the plasmon can be many eV wide, and another zero could have counted. Its energy hasn't been tested against measurement."], "values": {"unscreened_plasma_energy_of_free_electrons_eV": 2.09, "least_unscreened_plasma_energy_over_polarisations_eV": 1.87, "polarisation_of_plasmon_and_onset": "in the direction in which the crystal conducts best", "lowest_plasmon_eV": 15.74, "interband_onset_eV": null, "reflectance_percent": {"450 nm": 33, "550 nm": 33, "633 nm": 38, "650 nm": 38}, "permittivity_at_633_nm": {"ε1": 4.8, "ε2": 10}, "interband_ε2": {"0.5 eV": 14, "0.75 eV": 12, "1 eV": 13, "1.25 eV": 13, "1.5 eV": 12, "2 eV": 9.8, "3 eV": 8.1, "5 eV": 7.5}, "colour_CIELAB": {"L*": 65, "a*": 3, "b*": 1, "C*": 3}, "sunlight_absorbed_by_an_opaque_piece_percent": 62, "daylight_through_a_10_nm_film_percent": 44, "width_of_hyperbolic_range_eV": 0.0, "absorption_of_a_small_sphere_in_water_um2_per_um3": {"400 to 700 nm": 15, "700 to 1350 nm": 6.5}, "mean_interband_ε2_from_800_to_2500_nm": 13}, "structure": {"cell": {"a": 17.959, "b": 4.105, "c": 8.247, "beta": 103.57}, "sites": [["Y", "4i", 0.1632, 0, 0.0914], ["Y", "4i", 0.1673, 0, 0.5745], ["Y", "4i", 0.4965, 0, 0.7519], ["Ge", "2a", 0, 0, 0], ["Ge", "4i", 0.3328, 0, 0.6656], ["Se", "4i", 0.3338, 0, 0.1671], ["S", "2c", 0, 0, 0.5]], "relaxed_in": "r²SCAN", "starting_structure": "a calculated one from the Alexandria database"}, "ground_state": {"method": "r²SCAN", "program": "dft", "energy_above_hull_meV_per_atom": 27, "magnetic_order": "none"}, "notes_on_the_results": {"notes": ["The free electrons' plasma energy is 2.09 eV (2.2 at 46° from a, 2.2 along b and 1.9 at 33° from c). The plasmon is given for light polarised in the direction in which the crystal conducts best. That polarisation's ε₁ first rises through zero at 0.42 eV, but with an ε₂ of 25 that is too damped to count as a plasmon. The lowest zero that is sharp, or has little loss, is the plasmon at 15.74 eV.", "Up to 8 eV, the mean ε₂ of the transitions between bands has local peaks of 14 at 0.5 eV and 8.0 at 6.1 eV. For light polarised in the direction in which the crystal conducts best, the ε₂ of the transitions between bands is already over 1 at 0.3 eV, the lowest energy that is looked at, so no onset is given. A clear window, in which it stays under 1 just above the plasmon, is looked for only where the plasmon lies under 5 eV.", "The absorption of a small sphere of it in water has no strong, clear peak between 0.5 and 5 eV, but rises to 47 μm² per μm³ by 5 eV. The sphere's plasmon needs ε₁ near −3.5 and a small ε₂.", "From 6.09 eV to 7.20 eV, ε₁ is negative for one polarisation and positive for another. But to count as hyperbolic it has to be larger in size than ε₂ in both, and no such range is 0.05 eV wide. Within that stretch it comes nearest at 6.70 eV, where ε is −1.4 + 7.5i at 49° from a and 1.3 + 6.9i at 36° from c."]}, "run_times": {"this_property": ["r²SCAN single point with independent-particle optics (12 atoms, 240 k-points, 120-point k-mesh for the optics, 186 bands, k·p interpolation between the k-points): 52 s on 16 vCPUs (AMD EPYC)."]}}